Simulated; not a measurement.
{"formula": "C8H14N2O7S2", "space_group": "P2/c", "property": "refractive index and optical absorption", "method": {"name": "r²SCAN+rVV10 by independent particles, moved to HSE06's gap, without excitons, local fields, phonons or spin–orbit coupling", "program": "dft", "known_error": "In our tests on three crystals of molecules or rare-gas atoms the refractive index was 6 to 9% too high, partly because their relaxed cells are denser than the measured ones."}, "notes": ["Local fields, which are strong in a molecule or a molecular ion, would lower the index most along its bonds, and can halve the birefringence, though they hardly changed a carbonate's.", "The onsets rest on HSE06's gap, which is too narrow in such crystals, and leave out excitons, which lower a real edge and so take back much of that error, or reverse it. In our two tests, that gap lay 0.3 and 0.4 eV above the measured edge of absorption.", "Coordinates of k are in the reciprocal axes of the conventional cell.", "The remaining notes are on the crystal's structure and ground state.", "In a crystal of molecules, the gap in r²SCAN+rVV10 was typically 35 to 45% narrower than by G₀W₀ in our tests."], "values": {"refractive_index_at_long_wavelengths": 1.68, "electronic_permittivity": 2.83, "refractive_index_at_589_nm": 1.71, "refractive_index_at_589_nm_by_polarisation": {"at 6° from c": 1.64, "along b": 1.72, "nearly perpendicular to the bc plane": 1.78}, "birefringence_at_long_wavelengths": 0.132, "birefringence_at_589_nm": 0.141, "abbe_number": 31, "onset_of_direct_absorption_at_1_per_μm_eV": 4.92, "onset_above_band_gap_eV": 0.0, "onset_of_direct_absorption_at_10_per_μm_eV": 4.93, "direct_absorption_at_589_nm_per_μm": 0, "efficiency_of_an_ideal_solar_cell_0.5_μm_thick_by_direct_absorption_percent": 0.0}, "structure": {"cell": {"a": 8.293, "b": 5.356, "c": 14.816, "beta": 91.36}, "sites": [["C", "4g", 0.1898, 0.0984, 0.4806], ["C", "4g", 0.2803, 0.4487, 0.4034], ["C", "4g", 0.4174, 0.384, 0.8771], ["C", "4g", 0.424, 0.2626, 0.2232], ["H", "4g", 0.0528, 0.3472, 0.7955], ["H", "4g", 0.1034, 0.213, 0.5162], ["H", "4g", 0.1125, -0.0176, 0.2093], ["H", "4g", 0.1324, 0.0141, 0.4211], ["H", "4g", 0.2419, -0.0421, 0.5255], ["H", "4g", 0.3805, 0.2749, 0.8179], ["H", "4g", 0.4368, 0.251, 0.9326], ["O", "2e", 0, 0.7602, 0.25], ["O", "4g", 0.1401, 0.502, 0.8848], ["O", "4g", 0.1799, 0.125, 0.1898], ["O", "4g", 0.3231, 0.2519, 0.4526], ["N", "4g", 0.3159, 0.1021, 0.2441], ["S", "4g", 0.3866, 0.4758, 0.1349]], "relaxed_in": "r²SCAN+rVV10", "starting_structure": "a measured one from the Crystallography Open Database"}, "ground_state": {"method": "r²SCAN+rVV10", "program": "dft", "energy_above_hull_meV_per_atom": 315, "magnetic_order": "none"}, "notes_on_the_results": {"notes": ["Every transition is moved up by 1.01 eV, which makes the least direct gap 4.92 eV, as in HSE06. That is also its band gap, to within 0.02 eV.", "The transition across r²SCAN+rVV10's least direct gap, at a point near k = (0.4, 0.5, 0.4), is weak: its Kane energy 2|p|²/m is 0.53 eV, as a mean over polarisations. Several states lie at each end, and the Kane energy is summed over those at one end. The first transition at that point whose mean Kane energy is 1 eV or more lies 0.16 eV higher. But absorption is strong just above that gap, so the transition across the least direct gap doesn't describe the edge.", "Some polarisation reaches 1 per μm at 4.92 eV, and at 5.05 eV all of them do, a spread of 0.14 eV. The first polarisation lies at 11° from a and the last at 17° from c, 86° apart.", "Up to 12 eV, the mean ε₂, smoothed by 0.1 eV, has 5 peaks, of which the lowest in energy and the most prominent are 3.7 at 5.2 eV, 1.6 at 7.1 eV, 2.1 at 7.8 eV and 2.6 at 9.3 eV.", "The remaining notes are on the crystal's structure and ground state.", "Its volume ends 7% smaller than in the measured structure from which it began. The calculation leaves out thermal and zero-point expansion."]}, "run_times": {"this_property": ["HSE06 single point with band energies (66 atoms, 8 k-points, bands at 6 k-points): 21 s on 16 vCPUs (AMD EPYC).", "r²SCAN+rVV10 single point with independent-particle optics (66 atoms, 24 k-points, 269 bands, k·p interpolation between the k-points): 32 s on 16 vCPUs (AMD EPYC).", "r²SCAN+rVV10 single point with independent-particle optics (66 atoms, 24 k-points, 1 k-point for the optics, 100 empty bands): 27 s on 16 vCPUs (AMD EPYC).", "Together these used 21 vCPU-minutes."]}}